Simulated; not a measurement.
{"formula": "Sr4AgGa", "space_group": "C2/c", "property": "Bader charges", "method": {"name": "r²SCAN, with Bader's analysis of the density", "program": "our DFT code", "known_error": "In our tests on over 100 crystals, our DFT code's and VASP's mean charges of an element differed by 0.01 e in the median, and by about 0.3 e at most, in perchlorates, where our DFT code's match a calculation with all the electrons."}, "notes": ["Sites are numbered by element in the order of the structure's list, and are given only where an element's atoms differ by 0.05 e or more.", "A Bader charge is not an oxidation state: in a salt it's usually smaller, and in an alloy it also counts how the atoms share the space.", "Our own script averages the atoms' charges, and gives any maximum of the density on a bond between two like atoms of a non-metal or metalloid to those atoms.", "Electrons between the atoms, as in an electride, count as an atom's unless the density has a maximum there."], "structure": {"cell": {"a": 10.279, "b": 15.1, "c": 7.401, "beta": 125.28}, "sites": [["Sr", "8f", 0.1308, 0.1851, 0.0972], ["Sr", "8f", 0.194, 0.4442, 0.2564], ["Ag", "4e", 0, 0.0034, 0.25], ["Ga", "4e", 0, 0.6342, 0.25]], "relaxed_in": "r²SCAN", "starting_structure": "a calculated one from the Alexandria database"}, "values": {"mean_charges_e": {"Sr": 1.11, "Ag": -1.81, "Ga": -2.62}, "charges_of_unlike_sites_e": {"Sr1": 1.16, "Sr2": 1.06}, "mean_basin_volumes_Å3": {"Sr": 29.5, "Ag": 51.6, "Ga": 65.0}}, "ground_state": {"method": "r²SCAN", "program": "our DFT code", "energy_above_hull_meV_per_atom": 47, "magnetic_order": "none"}, "run_times": {"this_property": ["Our DFT code, r²SCAN single point with Bader charges (12 atoms, 224 k-points): 30 s on 16 vCPUs (Intel Xeon)."]}}